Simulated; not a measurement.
{"formula": "K2VPN4", "space_group": "I-4", "property": "relaxed structure and formation energy", "method": {"name": "r²SCAN", "program": "dft", "known_error": "On compounds other than oxides and halides in our tests, it missed measured formation enthalpies by 0.06 eV per atom and volumes by 1.6% on average. Its competing phases and elements may have used any of our builds. Put on one zero, their energies agreed within 0.13 meV per atom in nine of ten, but about one magnetic run in fifty ended in another state."}, "notes": ["A learned potential took the relaxation's first steps, and DFT finished it. No distortion of lower symmetry was looked for, except any that an order of spins or orbitals brings, so the crystal may be unstable against one.", "The hull is built from a list of measured and predicted phases of these elements, in the same method. Most of those were relaxed by a learned potential and then loosely by DFT, which in a few left the potential's cell as it was.", "In our tests the cohesive energies of 22 transition metals missed by 0.4 eV per atom on average, and a compound carries its elements' errors in proportion.", "A label such as K1 counts that element's sites, in the structure's order.", "The formation energy is relative to bcc K, bcc V, black P (measured enthalpies usually start from red P or else from white P, which lies higher) and N₂ molecules.", "Our list of phases has no other structure of this formula, so none was compared.", "The gap in r²SCAN is typically 20 to 30% too narrow, by our tests."], "values": {"formation_energy_eV_per_atom": -0.872, "energy_above_hull_meV_per_atom": 0, "cohesive_energy_eV_per_atom": 4.49, "band_gap_eV": 1.74, "gap_is_direct": false, "least_direct_gap_eV": 1.88, "density_g_per_cm3": 3.1, "volume_Å3_per_atom": 14.48, "magnetic_order": "none", "dimensions_of_bonding": 3, "is_polar": false, "nearest_neighbours_Å": {"P–N": 1.63, "V–N": 1.79, "K–N": 2.91}, "neighbours": {"K1": "8 N (4 at 2.91 and 4 at 3.22 Å) [4 more N at 3.49 Å]", "K2": "8 N (4 at 2.94 and 4 at 3.24 Å) [4 more N at 3.52 Å]", "V": "4 N at 1.79 Å [VN₄ tetrahedron]", "P": "4 N at 1.63 Å", "N": "1 P at 1.63 Å, 1 V at 1.79 Å (P–N–V 157°) and 4 K at 2.91 to 3.24 Å"}, "shortest_distances_of_other_pairs_Å": {"K–K": 3.35, "K–V": 3.35, "K–P": 3.35}, "lowest_mixture_of_other_formulas": [{"formula": "KPN2", "space_group": "I-42d", "share_of_atoms": 0.5, "formation_energy_eV_per_atom": -0.708, "structure_is_by_analogy": true}, {"formula": "KVN2", "space_group": "Pbca", "share_of_atoms": 0.5, "formation_energy_eV_per_atom": -0.948, "structure_is_from": "the Materials Project"}], "energy_above_that_mixture_meV_per_atom": -43}, "structure": {"cell": {"a": 5.468, "c": 7.749}, "sites": [["K", "2a", 0, 0, 0], ["K", "2c", 0, 0.5, 0.25], ["V", "2b", 0, 0, 0.5], ["P", "2d", 0, 0.5, 0.75], ["N", "8g", 0.0621, 0.2624, 0.6307]], "relaxed_in": "r²SCAN", "before_relaxation": {"source": "a calculated one from the Open Quantum Materials Database", "space_group": "I-4", "cell": {"a": 5.459, "c": 7.732}, "sites": [["K", "2a", 0, 0, 0], ["K", "2c", 0, 0.5, 0.25], ["V", "2b", 0, 0, 0.5], ["P", "2d", 0, 0.5, 0.75], ["N", "8g", 0.0717, 0.2632, 0.6307]]}}, "notes_on_the_results": {"notes": ["Through its 4 N, V shares corners with 4 P. Through its 4 N, P shares corners with 4 V. That count leaves out K.", "The relaxed crystal is itself among the listed phases, one from OQMD.", "No moments survive from a start with parallel spins.", "The band gap is indirect, from Γ to a point near k = (0.21, 0.66, 0). The least direct gap lies at Γ. Here k is in the reciprocal axes of the conventional cell."]}, "run_times": {"relaxation_and_ground_state": ["The learned potential PET-OMat, first guess at the structure, which DFT may not use (8 atoms): 8 s on 4 vCPUs (AMD EPYC).", "r²SCAN single point, 2 runs (8 atoms): 7 s (75 k-points, spin-polarised) and 11 s (7×7×7 k-mesh) on 4 vCPUs (Intel Xeon).", "r²SCAN relaxation (8 atoms, 75 k-points, 5 steps): 11 s on 4 vCPUs (Intel Xeon).", "r²SCAN single point with band energies, 2 runs (8 atoms, 75 k-points): 10 s (bands at 28 k-points) and 14 s (bands at 81 k-points) on 4 vCPUs (Intel Xeon).", "Together these used 4.1 vCPU-minutes."]}}